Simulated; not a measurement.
{"formula": "Zr2MnZn", "space_group": "P4/mmm", "property": "relaxed structure and formation energy", "method": {"name": "r²SCAN", "program": "dft", "known_error": "On magnetic metals in our tests, it missed measured formation enthalpies by 0.08 eV per atom and volumes by 2% on average. Its competing phases and elements may have used any of our builds. Put on one zero, their energies agreed within 0.13 meV per atom in nine of ten, but about one magnetic run in fifty ended in another state."}, "notes": ["The hull is built from a list of measured and predicted phases of these elements, in the same method. Most of those were relaxed by a learned potential and then loosely by DFT, which in a few left the potential's cell as it was.", "In our tests the cohesive energies of 22 transition metals missed by 0.4 eV per atom on average, and a compound carries its elements' errors in proportion.", "The states at the Fermi level are averaged over about 0.1 eV.", "The formation energy is relative to ω-Zr (lower in r²SCAN than its usual form), antiferromagnetic δ-Mn (lower in r²SCAN than its usual form) and hcp Zn.", "Our list of phases has no other structure of this formula, so none was compared.", "r²SCAN can give a metal moments that are too large, or that the real one lacks, and can choose the wrong order."], "caution": "Some of these results are doubtful; see the notes after them.", "structure": {"cell": {"a": 3.273, "c": 6.95}, "sites": [["Zr", "2g", 0, 0, 0.2483], ["Mn", "1c", 0.5, 0.5, 0], ["Zn", "1d", 0.5, 0.5, 0.5]], "relaxed_in": "r²SCAN", "before_relaxation": {"source": "a guess, made by putting other elements into a known structure and scaling its cell", "space_group": "P4/mmm", "cell": {"a": 3.114, "c": 7.167}, "sites": [["Zr", "2g", 0, 0, 0.2016], ["Mn", "1c", 0.5, 0.5, 0], ["Zn", "1d", 0.5, 0.5, 0.5]]}}, "values": {"formation_energy_eV_per_atom": -0.154, "energy_above_hull_meV_per_atom": 72, "cohesive_energy_eV_per_atom": 4.17, "band_gap_eV": 0.0, "states_at_fermi_level_per_eV_per_atom": 0.74, "unenhanced_sommerfeld_coefficient_mJ_per_K2_per_mol_of_atoms": 1.75, "density_g_per_cm3": 6.75, "volume_Å3_per_atom": 18.61, "magnetic_order": "antiferromagnetic", "kind_of_order_is_decided_in_this_method": true, "net_moment_μB_per_formula_unit": 0.0, "dimensions_of_bonding": 3, "is_polar": false, "nearest_neighbours_Å": {"Zr–Mn": 2.89, "Zr–Zn": 2.9}, "neighbours": {"Zr": "4 Mn at 2.89 Å, 4 Zn at 2.90 Å and 6 Zr (4 at 3.27, 1 at 3.45 and 1 at 3.50 Å)", "Mn": "8 Zr at 2.89 Å and 4 Mn at 3.27 Å", "Zn": "8 Zr at 2.90 Å and 4 Zn at 3.27 Å"}, "shortest_distances_of_other_pairs_Å": {"Mn–Zn": 3.48}, "lowest_mixture_of_other_formulas": [{"formula": "ZrZn", "space_group": "Pm-3m", "share_of_atoms": 0.5, "formation_energy_eV_per_atom": -0.322, "structure_is_from": "the Materials Project"}, {"formula": "ZrMn2", "space_group": "P6_3/mmc", "share_of_atoms": 0.375, "formation_energy_eV_per_atom": -0.171, "structure_is_from": "the Materials Project"}, {"formula": "Zr", "share_of_atoms": 0.125}], "energy_above_that_mixture_meV_per_atom": 72}, "notes_on_the_results": {"notes": ["DFT reaches this structure both by itself and after a learned potential has taken the relaxation's first steps. No distortion of lower symmetry was looked for, except any that an order of spins or orbitals brings, so the crystal may be unstable against one.", "Against the structure on which the magnetic orders were first compared, the lowest one's relaxation strains the crystal by up to 2.7%."]}, "run_times": {"relaxation_and_ground_state": ["The learned potential PET-OMat, first guess at the structure, which DFT may not use (4 atoms): 11 s on 4 vCPUs (AMD EPYC).", "r²SCAN single point, 8 runs (4 atoms, spin-polarised): from 12 s (432 k-points, light settings) to 29 s (128 k-points) on 4 vCPUs (AMD EPYC), summing to 2.2 min.", "r²SCAN relaxation, 6 runs (4 atoms): from 6 s (196 k-points, 2 steps) to 23 s (512 k-points, spin-polarised, 7 steps) on 4 vCPUs (AMD EPYC), summing to 80 s.", "r²SCAN relaxation, 8 runs: from 6 s (8 atoms, 256 k-points, spin-polarised, 2 steps) to 25 s (4 atoms, 2,744 k-points, spin-polarised, 5 steps) on 16 vCPUs (AMD EPYC), summing to 2.0 min.", "r²SCAN single point, 26 runs: from 6 s (4 atoms, 432 k-points, spin-polarised, light settings) to 33 s (16 atoms, 128 k-points, spin-polarised, light settings) on 4 vCPUs (AMD EPYC), summing to 6.0 min.", "r²SCAN single point, 6 runs (spin-polarised): from 15 s (8 atoms, 1,452 k-points) to 27 s (16 atoms, 216 k-points, light settings) on 16 vCPUs (AMD EPYC), summing to 2.0 min.", "r²SCAN single point with band energies (8 atoms, 1,452 k-points, bands at 162 k-points, spin-polarised): 13 s on 16 vCPUs (AMD EPYC).", "Together these used 1.8 vCPU-hours."]}}